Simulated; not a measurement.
{"formula": "Yb3Pd", "space_group": "Pnma", "property": "dilute substitutional solute", "of": {"solute": "Mn"}, "method": {"name": "r²SCAN supercell, relaxed in a fixed cell and corrected for its strain", "program": "dft", "known_error": "In pure non-magnetic metals, plain r²SCAN missed 22 measured heats of solution by 0.13 eV on average and up to 0.5, 32 changes of volume by 0.6 Å³ and up to 3.8, with transition metals' the worst, and 18 bindings with a vacancy by 0.07 eV and up to 0.2, and all three heats at saturation were 0.3 to 0.7 eV too high; no compound was checked."}, "notes": ["One atom of Mn took the place of one of Pd or Yb in a supercell of 48 atoms that repeats every 9.8 Å, and the atoms were relaxed in the fixed cell. Each of three unlike sites was calculated.", "An element's sites are numbered in the order in which the structure lists them.", "The values leave out spin–orbit coupling.", "The remaining notes are on the crystal's structure and ground state.", "r²SCAN binds trivalent Yb too weakly, by about 0.6 eV for each Yb atom beyond its usual error, and divalent YbCl₂ by 0.4, in our tests against measurement. It also puts Yb's filled 4f levels too high, which narrows the gap of a compound of divalent Yb or closes it."], "caution": "The crystal's structure or ground state is in some doubt; see the notes after the results.", "values": {"replaces": "Pd", "heat_of_solution_from_its_element_eV": 0.38, "chemical_potential_of_the_replaced_atom_for_that_heat_from_its_element_eV": -2.06, "heat_of_solution_at_saturation_eV": 0.43, "change_of_volume_Å3_per_solute_atom": 4.9, "solute_moment_μB": 3.9}, "structure": {"cell": {"a": 7.525, "b": 9.383, "c": 6.346}, "sites": [["Yb", "4c", 0.0349, 0.25, 0.1334], ["Yb", "8d", 0.1757, 0.0616, 0.6583], ["Pd", "4c", 0.3799, 0.25, 0.9462]], "relaxed_in": "r²SCAN", "starting_structure": "a calculated one from the Materials Project"}, "ground_state": {"method": "r²SCAN", "program": "dft", "energy_above_hull_meV_per_atom": 0, "magnetic_order": "none"}, "notes_on_the_results": {"notes": ["Its heat of solution on Pd is 0.38 eV, counted from antiferromagnetic δ-Mn (space group Im-3m, lower in r²SCAN than its usual form). That is for the growth of the host that favours the solute most, with a chemical potential, counted from the element at 0 K, of −2.06 eV for Pd, in equilibrium with elemental Yb. The heat would be 0.81 eV on Yb2 and 0.93 eV on Yb1, in the growth that favours each. So those differences needn't be site preferences. The Mn prefers the site of Pd to that of Yb2 by 0.47 eV where the host is grown poorest in Pd, and the site of Pd to that of Yb2 by 0.29 eV where it is poorest in Yb. At saturation the heat on Pd is 0.43 eV, with chemical potentials, counted from the elements at 0 K, of −0.04 eV for Mn and −2.06 eV for Pd, in equilibrium with elemental Yb and solid YbMn₂ from the Materials Project. The higher the heat at saturation, the less dissolves.", "With the Mn on Pd, relaxing moves the nearest atoms: 8 Yb by 0.05 Å outwards on average. The Mn ends 0.05 Å off the site, and as nearest neighbours has 8 Yb at 2.94 to 3.27 Å. By the cell's stress and the host's bulk modulus, each atom of Mn would swell the crystal by 4.9 Å³, or 17% of a mean atom's volume. The Mn has a moment of 3.89 μB. A real solute's may fluctuate or be screened, which this calculation can't show, and its size and heat depend on it. The cell has a net moment of 3.82 μB, along the solute's.", "On Yb2 the Mn would change the volume by −15.7 Å³, has a moment of 4.37 μB, and has 3 Pd at 2.77 to 3.46 Å and 3 Yb at 3.39 to 3.44 Å. On Yb1 it would change the volume by −13.1 Å³, has a moment of 4.32 μB, and has 2 Pd at 2.68 Å.", "No site between the atoms was calculated. Each cell was relaxed again after the Mn had been pushed 0.3 Å off its place, so that no symmetry could hold it. That gained no more than 0.02 eV. A lower form may still have been missed. Zero-point motion and the entropy of vibrations are left out.", "The remaining notes are on the crystal's structure and ground state.", "Spin–orbit coupling takes the ground state's density of states at the Fermi level from 0.89 to 5.93 per eV per atom. So large a change may come from a sharp peak, and is then unreliable."]}, "run_times": {"this_property": ["Choice of a supercell: 2 s on 16 vCPUs (AMD EPYC).", "r²SCAN single point, 6 runs: from 3.6 min (16 atoms, 360 k-points) to 10 min (48 atoms, 18 k-points, spin-polarised) on 16 vCPUs (Intel Xeon), summing to 40 min.", "r²SCAN single point, 3 runs (48 atoms, 120 k-points, spin-polarised): 18 to 26 min each on 32 vCPUs (Intel Xeon), summing to 64 min.", "r²SCAN relaxation in a fixed cell, 12 runs (48 atoms, 18 k-points): from 2.3 min (4 steps) to 16 min (spin-polarised, 6 steps) on 16 vCPUs (Intel Xeon), summing to 1.8 h.", "Together these used 74 vCPU-hours.", "Its runs, timed or not, include those on the perfect crystal, but not any shared ones behind its elements' energies and its competing phases."]}}